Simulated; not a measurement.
{"formula": "Rb3HSe", "space_group": "Pm-3m", "property": "effective masses", "method": {"name": "r²SCAN+rVV10 without spin–orbit coupling or phonons, as the bare bands' conductivity masses, averaged over each edge's carriers at 300 K", "program": "The DFT code and BoltzTraP2 26.3.1", "known_error": "In our tests against HSE06 with spin–orbit coupling, r²SCAN's mean masses were 8% off for the electrons of 12 semiconductors and 13% off for the holes of nine, which were mostly too light."}, "notes": ["The distance to the next band is the least at one k-point, among the states within 0.1 eV of the edge.", "Spin–orbit coupling splits a degenerate valence top, and in our tests on nine cubic crystals made the holes' density-of-states mass 1.8 times lighter.", "The remaining notes are on the crystal's structure and ground state.", "The gap in r²SCAN+rVV10 is typically 20 to 30% too narrow, by our tests."], "values": {"electron_mass_mₑ": 0.36, "electron_density_of_states_mass_mₑ": 0.35, "effective_density_of_conduction_states_at_300_K_per_cm3": 5.2e+18, "conduction_bottom_at": "Γ", "distance_to_the_next_conduction_band_eV": 0.63, "hole_mass_mₑ": 1.8, "hole_density_of_states_mass_mₑ": 3.5, "effective_density_of_valence_states_at_300_K_per_cm3": 1.6e+20, "valence_top_at": "Γ", "distance_to_the_next_valence_band_eV": 0.0}, "structure": {"cell": {"a": 5.356}, "sites": [["Rb", "3c", 0, 0.5, 0.5], ["H", "1b", 0.5, 0.5, 0.5], ["Se", "1a", 0, 0, 0]], "relaxed_in": "r²SCAN+rVV10", "starting_structure": "a calculated one from the Alexandria database"}, "ground_state": {"method": "r²SCAN+rVV10", "program": "dft", "energy_above_hull_meV_per_atom": 26, "magnetic_order": "none"}, "notes_on_the_results": {"notes": ["Three bands meet at the valence top, to within 5 meV."]}, "run_times": {"this_property": ["r²SCAN+rVV10 single point with band energies, 4 runs (5 atoms, 54 k-points): from 5 s (bands at 14 k-points) to 11 s (bands at 78 k-points) on 4 vCPUs (Intel Xeon), summing to 33 s.", "r²SCAN+rVV10 single point with band energies, 2 runs (5 atoms, 54 k-points, bands at 320 k-points): 6 s each on 16 vCPUs (Intel Xeon).", "BoltzTraP2, band interpolation and Boltzmann transport (5 atoms, 7 bands, 134 irreducible k-points): 10 s on 4 vCPUs (Intel Xeon).", "Together these used 6.1 vCPU-minutes."]}}